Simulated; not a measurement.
{"title": "Selective deposition: Ru(chd)(CO)₃ [tricarbonyl(1,3-cyclohexadiene)ruthenium] on a layer of the inhibitor hexyne [3-hexyne] on bare Cu(111)", "layer": {"each_molecule_binds_by": "hexyne → C₆H₉* + ½ H₂", "molecules_in_the_full_cell": 4, "molecules_per_nm2": 2.7, "note": "The layer is taken as given here, whether or not it would form and last at a process's temperature."}, "notation": "A star marks what is bound to the surface, and an inhibitor's group is written as its formula in square brackets.", "series": [{"series": "Selective deposition: Ru(chd)(CO)₃ [tricarbonyl(1,3-cyclohexadiene)ruthenium] on a layer of hexyne [3-hexyne] on each surface", "what_changes": "the surface"}, {"series": "Selective deposition: each precursor on a layer of hexyne [3-hexyne] on bare Cu(111)", "what_changes": "the precursor"}, {"series": "Selective deposition: Ru(chd)(CO)₃ [tricarbonyl(1,3-cyclohexadiene)ruthenium] on a layer of each inhibitor on bare Cu(111)", "what_changes": "the inhibitor"}], "method": {"slab": "The slab was cut from the bulk crystal, with 4 atomic layers. The lowest 2 are held at the bulk's places. Its pattern was then repeated in a wider cell. Learned potentials proposed the layer's packing. For this record DFT relaxed all but the 54 held atoms of the slab's 168 (Cu₁₀₈C₂₄H₃₆), in a periodic cell of 13.08 by 13.08 Å at 120° (1.48 nm²) that is 30 Å high. Those atoms and that height are the full layer's.", "dft": "Plane-wave PAW DFT, with a cutoff of 540 eV (around which the plane waves fade out), a 2×2 mesh of k-points shifted from Γ by 0.5 and 0.5 of a step, Gaussian smearing of 0.2 eV and a dipole correction. Each gas is one molecule in a box, at the same cutoff. Structures were converged on r²SCAN+rVV10's own forces, to 0.05 eV/Å, or at worst 0.1, unless a doubt says otherwise, by our optimiser, in which a learned potential only chooses the next point. Each energy is then a single point with a search for lower electronic states, magnetic ones included. The values in optB88-vdW and rev-vdW-DF2 are such single points on r²SCAN+rVV10's structures, and not those methods' own minima or saddles.", "search": "The structures were proposed by the potential PET-MAD (PET-MAD-S 1.6, learned from r²SCAN without spin), with D3(BJ) added. For binding, the whole precursor was dropped on the layer from up to 30 starts, and the lowest were briefly annealed with the layer. A reaction's own start counts as bound too, unless the potential's way in to it has a hump that would hinder it. A lower start behind such a hump is noted, or listed as a reaction if it binds by over 1.8 eV. Each search's energies count from the lowest, in DFT, of a few forms of the layer alone, among them any lower one that it had itself made. These reactions were searched, unless a note says otherwise: the sort that is fastest on the clean face and up to two others, at the roomiest places that the layer leaves, and the likeliest of a few sorts of attack on the inhibitor. For each, the precursor was lowered into the layer from up to 30 starts, held with its bonds half made, and annealed. The lowest structures were climbed to saddles, or scanned along those bonds. Where the top was low, the precursor was also drawn back out by stages, to look for a higher point on its way in. DFT then converged the best path's top and its products, but didn't follow the path between them. A saddle has a negative curvature in DFT along the reacting bonds, and may have soft unstable motions besides. Where none was reached, the top is a structure that springs held, without the springs' energy, which can lie above or below the true saddle. Where the way in has a top too, the values are for the one whose free energy at 500 K is estimated to be higher, and each rate takes whichever is higher by its own method and temperature. A second learned potential also annealed some of the best structures, and its structure is used where DFT found that clearly lower. A lower pose or path, or another reaction altogether, may exist.", "states": "All of these are r²SCAN+rVV10's, unless a key names another method. An atom's number is its place in the cell, and a bonded neighbour is any atom within about 1.3 times the sum of the covalent radii, which at a saddle can be a mere contact. Energies count from the surface before the step, with any arriving gas far away. The dipole is the whole cell's, and is positive where its positive end is on top. The room above a site is the mean distance to the inhibitors' nearest heavy atom from points 1.5, 3 and 4.5 Å above it, each counted up to 6 Å. Positions are those of the precursor and the atoms that hold it, with the vacuum along +z.", "rates": "Rates are by transition-state theory, from each named method's energies on r²SCAN+rVV10's structures, with a value for each temperature. The spread is the range of the methods' logarithms. rev-vdW-DF2 and optB88-vdW are close kin, so their agreement shows little. Gases are ideal, with their translation, rigid rotation, symmetry number and spin. Vibrations from the clean face are r²SCAN+rVV10's harmonic ones for the same sort of state without the inhibitor, so they leave out any entropy that crowding takes. Estimated vibrations come from a rule of ours, which turns a gas's rigid motions into soft vibrations and is fitted to calculated ones, so their prefactors are only typical ones. On 919 calculated states, most of them outside that fit, it misses the free energy's thermal part by 12% on average (about 13-fold in a rate at 280 °C), and by far more with bulky ligands, so it's shifted to match a like calculated state where there is one. For a bulky precursor that is bonded or reacting on an insulator's layer, that shift instead comes from fits of ours to how tightly its structure is held, made on about 4,000 calculated states. With each face left out in turn, they miss those states' thermal part by 5% on average (about threefold in a rate at 250 °C). They're less sure in the most crowded states, and at a top that is no saddle. On a conductor's layer the same fits are used, and are less sure, since they were made on insulators. They're corrected there by half of their mean miss on the clean face, for that precursor or else for others. Every site is taken to cover 0.2 nm², to match the calculated one, to ignore its neighbours and to trap each molecule that strikes it while it's empty. Desorption follows from that by detailed balance. “At once” marks a constant over kT/h, about 10¹³ s⁻¹, where this theory fails and no spread is given. A reaction's rate is how fast an unreacted site is converted for good, if that were its only reaction. A product can fall back until its by-product leaves, or until a further step uses it up, which is assumed to take a second. Only the time that a site spends unreacted is counted, so a rate can exceed that step's. The rate includes the wait for a molecule, so it can't exceed the collisions, and methods that all reach that limit may still differ on the barrier. Tunnelling, other conformers and a weakly bound molecule's free gliding are left out, so the spread isn't the whole error. These are single steps on an ideal face, and not rates of growth. An unbonded top on the way in has a loose molecule's estimate, plus 0.14 eV at 500 K, which is the mean excess of six such tops' own vibrations on oxides."}, "known_errors": ["A second check judged r²SCAN+rVV10's mean errors by pass marks that we fixed beforehand. Its measurements are mostly of small molecules, and its desorptions mostly of weakly bound ones, near 200 K. The 55 free-energy barriers to desorption from metals were 22% off, mostly too high, which passes, but is no better than guessing one value for all (rev-vdW-DF2 was 30% off, mostly too low, and misses). Without Au and Ag r²SCAN+rVV10's error is 32%, which would miss. The 31 on bare oxides and graphite were 18% off, which passes (rev-vdW-DF2 was 29% off, and misses). The 20 prefactors of desorption were 1.5 decades off, mostly too high, which only just passes, but is no better than guessing one value for all. The 16 free-energy barriers to a first reaction on metals were 26% off, mostly too low, which misses (rev-vdW-DF2 was 26% off, mostly too low, and misses). The 14 free-energy barriers to a layer's decomposition on metals were 51% off, mostly too high, which misses, and is no better than guessing one value for all (rev-vdW-DF2 was 50% off, and misses). The worst was four times too high, in a perfect layer that left its fragments no free site, and 3 more layers gave no value. The 10 chances that a precursor reacts at a collision were 4.2 decades off, too high in 8, which misses, and is no better than guessing one value for all (rev-vdW-DF2 was 4.0 decades off, too high in 8, and misses). About half of those references are our estimates from the dose that saturates a face, whereas the calculation is for its best site. The 12 chances that H₂ or CH₄ reacts at a collision with a metal were 1.6 decades off, too high in 12, which passes (rev-vdW-DF2 was 1.0 decades off, too high in 10, and passes). The 43 full layers' densities were 27% off, which misses. On metals the outcome was right for 42 of 43 molecules that react on heating, and 18 of 27 that leave whole, which misses. Another 5 of its slowest cases hadn't ended. No rate was checked for a precursor of Mo, Ru or Hf, on a native oxide, or for any precursor on a layer.", "The layer is one packing in a small periodic cell, on an ideal slab, and a missing molecule repeats in every cell. A real layer has a range of gaps, and boundaries and dirt, and can spread aside to make room. A co-reactant can also change it, as by hydrolysing a silane's remaining ligands. So these numbers don't say whether a real film grows. No barrier in a layer has been checked against a measurement.", "Forty cases on layers were searched again, from another seed and with twice the effort. In r²SCAN+rVV10, 76 bound states moved by 0.06 eV on average (5% of the binding), and three were lower by 0.2 to 0.9 eV. 126 reactions' tops moved by 0.15 eV (13% of their mean distance from the gas's level): 12 were lower by 0.2 to 1.3 eV, and 14 higher by 0.2 to 1.0. Both searches share their potentials and their rules for sites, and can miss the same path.", "Outside the rates, energies are electronic ones, extrapolated to no smearing, with no zero-point, thermal or entropy terms and no spin–orbit coupling. They hold for this slab and coverage, and the slab's size wasn't varied for this case.", "These are calculated steps on ideal slabs, and no forecast of whether or where a film grows, even where the methods agree. A rule that we built on such steps called 22 of 50 published cases of selective deposition rightly (44%), where always saying “no selectivity” gets 25."], "on_the_full_layer": {"the_layer_alone": {"room_above_the_roomiest_site_Å": 2.8, "work_function_eV": 3.19, "dipole_e_Å": 1.44}, "binding": {"value": {"quantity": "adsorption energy of the whole precursor, which is negative where it binds", "eV": {"r²SCAN+rVV10": -0.53, "optB88-vdW": -0.65, "rev-vdW-DF2": -0.4}, "agreement": "The slab's 3 methods with dispersion agree on the sign, and span 0.25 eV, or 47% of r²SCAN+rVV10's value."}, "held_by": "no bond or hydrogen bond, going by distances", "shortest_distances_Å": {"its O to the face's Cu": 3.0}, "height_of_its_Ru_above_the_undisturbed_layer's_highest_heavy_atom_Å": 1.8, "bader_charge_of_the_bound_molecule_e": -0.04}, "reactions": [{"sort": "scission of its Ru–chd bond", "equation": "Ru(chd)(CO)₃ → Ru(CO)₃* + chd*", "outcome": "Its products didn't keep their bonds as DFT relaxed them."}, {"sort": "scission of its Ru–CO bond", "equation": "Ru(chd)(CO)₃ → Ru(chd)(CO)₂* + CO*"}], "not_searched": ["No attack on the inhibitor was searched, since none of the usual sorts suits it and this precursor.", "The clean face's reaction Ru(chd)(CO)₃ → RuC₈H₇O₂* + H* + CO*, in which further bonds part too wasn't searched here."], "rates": {"celsius": [150, 250, 350], "gas_pressure_Pa": 10, "log10_collisions_with_a_site_per_second": [4.2, 4.2, 4.1], "the_whole_molecule": {"vibrations": "estimated", "entropy_of_adsorption_J_per_mol_K_at_250_C_and_1_bar": -194, "desorption": {"log10_rate_constant_per_second": {"r²SCAN+rVV10": ["at once", "at once", "at once"], "rev-vdW-DF2": ["at once", "at once", "at once"], "optB88-vdW": [11.6, 12.9, "at once"]}}, "log10_share_of_sites_taken_if_it_did_not_react": {"r²SCAN+rVV10": [-8.9, -9.9, -10.6], "rev-vdW-DF2": [-10.5, -11.2, -11.6], "optB88-vdW": [-7.4, -8.7, -9.6], "spread": [3.1, 2.5, 2.0]}}, "reactions": [{"equation": "Ru(chd)(CO)₃ → Ru(chd)(CO)₂* + CO*"}]}}, "run_times": ["annealing of the layer with the learned potential PET-MAD and D3(BJ), 2 runs (153 to 168 atoms): 772 to 886 s each on 16 vCPUs (AMD EPYC).", "search for the precursor's poses on the layer with the learned potential PET-MAD and D3(BJ), 2 runs (174 to 189 atoms): 1,100 to 1,124 s each on 16 vCPUs (AMD EPYC).", "search for the precursor's reaction in the layer with the learned potential PET-MAD and D3(BJ), 4 runs (174 to 189 atoms): 3,571 to 5,811 s each on 16 vCPUs (AMD EPYC, Intel Xeon).", "r²SCAN+rVV10 relaxation of a molecule in the DFT code, with the learned potential PET-MAD choosing the steps (21 atoms): 39 s on 8 vCPUs (AMD EPYC).", "r²SCAN+rVV10 single point of a molecule in the DFT code, with a search for lower electronic states (21 atoms): 40 s on 8 vCPUs (AMD EPYC).", "r²SCAN+rVV10 relaxation, with the learned potential PET-MAD choosing the steps, 17 runs (153 to 189 atoms): 67 to 4,008 s each on 16 vCPUs (AMD EPYC, Intel Xeon).", "anneals by molecular dynamics, and relaxations with a learned potential, and not DFT, 8 runs (174 to 189 atoms): 135 to 252 s each on one shared H100.", "r²SCAN+rVV10 single point, with a search for lower electronic states, 10 runs (153 to 189 atoms): 1,216 to 5,281 s each on 16 vCPUs (AMD EPYC, Intel Xeon).", "r²SCAN+rVV10 search for a saddle in the DFT code, with the learned potential PET-MAD choosing the steps, 6 runs (174 to 189 atoms): 552 to 9,182 s each on 16 vCPUs (AMD EPYC, Intel Xeon).", "rev-vdW-DF2 single point, with a search for lower electronic states, 11 runs (153 to 189 atoms): 537 to 5,865 s each on 16 vCPUs (AMD EPYC, Intel Xeon).", "optB88-vdW single point, with a search for lower electronic states, 11 runs (153 to 189 atoms): 557 to 5,193 s each on 16 vCPUs (AMD EPYC, Intel Xeon).", "rev-vdW-DF2 single point of a molecule in the DFT code, with a search for lower electronic states (21 atoms): 34 s on 8 vCPUs (AMD EPYC).", "optB88-vdW single point of a molecule in the DFT code, with a search for lower electronic states (21 atoms): 30 s on 8 vCPUs (AMD EPYC).", "r²SCAN+rVV10 held relaxation, with the learned potential PET-MAD choosing the steps (174 atoms): 510 s on 16 vCPUs (AMD EPYC).", "a run of the DFT code that needed more memory (174 atoms): 2,070 s on 16 vCPUs (AMD EPYC).", "r²SCAN+rVV10 single point, with a search for lower electronic states (174 atoms): 1,332 s on 32 vCPUs (AMD EPYC)."]}